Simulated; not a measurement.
{"material": "amorphous SiO₂/largely crystalline HfO₂ with an oxide layer of 50% Ca and 50% Sm", "family": "dipole layers between amorphous silica and largely crystalline hafnia", "design": {"dopant": "Sm", "codopant": "Ca", "share": 50}, "added_cations_1e14_per_cm2": {"Ca": 3.63, "Sm": 3.63}, "method": "Learned potentials made this structure. NEP89 quenched the two films, and PET-MAD relaxed them, and then, with every mass set to 25 u, melted the middle of the stack at 5000 K, held it at 3200 K for 4.5 ps, cooled it to 1400 K in 9 ps and then to 100 K, and relaxed it. r²SCAN in our DFT code at 500 eV (PAW, Γ point, dipole correction) then relaxed it for up to 12 steps, towards 0.12 eV/Å. Atoms tagged 0 stayed where the potentials put them, and those tagged 2 moved as one body. The undoped stacks' and crystalline oxides' values were calculated beforehand in our DFT code, with the same PAW files. A threshold shift is the vacuum step of a blank, which is the same stack with a layer of HfO₂, less this stack's. The learned potential is poor for open 4f shells, so it melted Y in place of Sm, and only the DFT relaxation tells the two apart. There Sm is trivalent, with its 4f electrons held in the core, so their levels are left out of the gap.", "check_against_measurements": "This method missed its check: for six elements, differences between mean shifts were 0.32 V off, where 0.25 was allowed and predicting no change gives 0.44. That supports a large change's direction, and not its size. The other quantities are unchecked. No measured shift was compared for Ca. No measured shift was compared for Sm.", "limits": "There is no silicon channel, gate metal or fixed charge, and the layer was put at the interface by hand. The potentials have no explicit long-range electrostatics. PET-MAD's energies favour large dipoles more than r²SCAN's do, so it probably exaggerates differences between layers. The slab's free faces can set its gap. The melt's height is fixed by an assumed volume for each oxide, which the added thickness mostly repeats.", "note": "This is one small glass. Its step scatters from glass to glass by 0.6 to 1.2 V, depending on the layer, so only the mean of many is a prediction. A state's shares are as our DFT code divides it among the atoms, and another division would give other shares.", "caution": "Some of these results are doubtful; see the notes after them.", "zero_of_the_shifts": "The blank only adds HfO₂ to HfO₂, which should shift nothing, yet its vacuum step lies 0.26 ± 0.05 V from that of the stack with no layer, for an unknown cause. So the zero of these shifts is unsure by about that much, and those from the blank were mostly more negative than the measured ones.", "threshold_shift_of_all_cells_V": {"mean": -0.645, "standard_error": 0.078, "cells": 128, "mean_from_the_stack_with_no_layer": -0.38}, "r2SCAN": {"vacuum_step_hafnia_less_silica_eV": 0.288, "slab_gap_eV": 3.458, "highest_filled_state_shares": {"O": 0.94, "Si": 0.03, "Hf": 0.02, "Ca": 0.0, "Sm": 0.0}, "lowest_empty_state_shares": {"O": 0.67, "Si": 0.24, "Hf": 0.0, "Ca": 0.07, "Sm": 0.02}, "threshold_shift_V": -2.674, "largest_force_left_eV_per_angstrom": 0.091, "dopants": {"Ca": {"effective_coordination_number": 4.68, "oxygen_bond_angstrom": 2.351, "share_of_its_oxygens_on_Si": 0.88, "share_of_its_oxygens_on_Hf": 0.18}, "Sm": {"effective_coordination_number": 5.57, "oxygen_bond_angstrom": 2.328, "share_of_its_oxygens_on_Si": 0.7, "share_of_its_oxygens_on_Hf": 0.43}}, "Si_O_Si_bridges": 38, "oxygens_on_one_Si": 20, "O_O_bonds": 0}, "structure_from_the_learned_potentials": {"cell_angstrom": [10.5, 10.5, 29.0], "elements": "O Si Si Si O O O Si O O O Si Si O Si O Si Si Si O Si O O Si O O O Si Si O O O O O Si O O Si O O Si O O O O Si O O Si O O O O Si O Si O O O Si Si O O Si O O O O O O O O Hf O O Hf O O O O Hf O O Hf Hf O Hf O O O Hf O Hf O O O O O Hf O Hf O O O Hf O O Hf O O Hf Hf O O Hf O O O O Hf Hf O O O O Hf O Hf O O Hf O O O Hf O O O Hf O Hf O O Hf O O O Ca Sm Sm O O O O Sm Ca O Sm Ca Ca O O", "tags": "111000111110010001101110010110011100010110000011001010110000011100100001212122111212211222111112212121112212111121222211221111222212112222221121111111111111111111", "positions_angstrom": [[6.029, 5.842, 15.828], [6.011, 7.327, 15.132], [6.76, 6.919, 9.353], [1.159, 3.825, 6.228], [6.919, 7.622, 6.244], [6.469, 1.469, 6.466], [9.999, 4.436, 10.267], [8.32, 4.487, 10.549], [6.896, 10.443, 13.863], [7.6, 0.62, 11.475], [1.425, 7.048, 11.068], [8.874, 3.632, 6.554], [10.361, 4.846, 8.729], [1.98, 4.596, 15.225], [3.841, 4.795, 6.032], [1.033, 4.197, 7.815], [7.846, 0.888, 7.143], [8.258, 1.294, 10.166], [3.324, 9.904, 10.529], [4.77, 3.497, 5.633], [7.527, 6.895, 12.141], [9.846, 0.834, 10.334], [2.831, 6.217, 13.045], [8.081, 8.376, 7.128], [1.217, 0.791, 8.465], [7.884, 5.178, 11.996], [1.856, 8.238, 7.646], [0.66, 8.263, 14.886], [0.52, 10.465, 9.614], [8.982, 2.022, 6.847], [10.392, 9.069, 9.098], [3.463, 8.58, 11.615], [6.404, 7.231, 10.93], [8.751, 7.84, 12.031], [2.26, 1.358, 7.362], [3.602, 4.779, 7.631], [3.718, 9.927, 8.856], [7.533, 1.226, 13.064], [2.317, 4.683, 5.44], [7.982, 2.914, 10.316], [2.81, 4.734, 13.863], [7.567, 8.204, 8.687], [1.594, 2.268, 6.214], [10.159, 4.002, 5.602], [4.715, 6.122, 5.711], [6.066, 3.047, 6.516], [6.788, 6.821, 13.619], [4.266, 0.436, 11.294], [0.318, 7.854, 8.121], [0.245, 6.421, 8.895], [1.693, 10.202, 10.705], [8.157, 9.908, 6.587], [4.373, 4.26, 13.8], [4.162, 3.597, 8.574], [9.06, 1.335, 13.611], [2.238, 7.564, 12.299], [7.372, 3.883, 5.992], [3.384, 2.216, 8.175], [7.768, 0.681, 8.728], [3.17, 9.232, 7.479], [5.41, 7.195, 6.72], [3.908, 3.867, 10.134], [7.612, 5.539, 9.542], [8.355, 3.212, 16.415], [5.585, 6.609, 8.236], [2.811, 0.039, 6.586], [1.406, 8.502, 13.371], [9.612, 7.793, 7.001], [8.996, 4.578, 7.876], [4.389, 8.449, 6.788], [5.712, 3.369, 8.088], [4.694, 8.037, 14.56], [4.376, 0.053, 23.131], [9.966, 7.301, 17.747], [5.849, 0.054, 21.746], [3.365, 0.089, 19.486], [3.084, 8.811, 23.504], [8.369, 7.053, 21.552], [4.775, 7.06, 17.846], [7.255, 8.829, 19.899], [0.8, 1.848, 17.991], [8.372, 3.554, 21.553], [9.854, 10.443, 17.628], [4.376, 3.554, 23.134], [6.961, 5.307, 22.038], [2.043, 7.161, 17.912], [2.871, 0.165, 16.018], [5.844, 7.055, 21.744], [0.277, 1.803, 23.554], [0.277, 8.805, 23.557], [5.89, 1.732, 18.085], [9.817, 5.2, 19.27], [8.637, 3.67, 19.518], [7.188, 1.833, 19.731], [2.11, 5.322, 19.962], [3.123, 0.055, 21.546], [5.524, 8.803, 23.56], [1.981, 8.807, 19.9], [9.628, 3.554, 23.135], [5.004, 3.507, 17.762], [1.71, 5.308, 22.032], [1.895, 3.554, 17.953], [9.934, 3.062, 16.831], [4.504, 0.302, 17.396], [1.714, 1.806, 22.031], [0.592, 7.057, 21.742], [7.293, 6.975, 18.138], [6.964, 1.804, 22.04], [1.943, 1.813, 19.878], [9.727, 1.908, 19.356], [6.089, 8.611, 18.201], [8.813, 7.006, 19.407], [5.848, 3.555, 21.747], [7.202, 5.179, 19.91], [1.713, 8.806, 22.03], [0.598, 0.056, 21.741], [0.275, 5.305, 23.557], [5.522, 5.305, 23.56], [1.508, 1.548, 15.98], [3.281, 3.626, 19.409], [9.626, 7.055, 23.134], [8.374, 0.048, 21.554], [4.538, 5.275, 19.543], [9.811, 9.17, 14.734], [4.491, 1.771, 19.587], [8.624, 0.053, 19.372], [3.121, 3.556, 21.55], [9.631, 0.052, 23.133], [8.335, 5.307, 23.508], [8.337, 1.806, 23.509], [0.731, 8.791, 18.198], [3.081, 5.31, 23.503], [4.529, 8.926, 19.502], [7.431, 1.868, 16.373], [6.962, 8.804, 22.037], [3.117, 7.064, 21.548], [0.596, 3.557, 21.742], [3.085, 1.807, 23.503], [4.373, 7.056, 23.132], [5.525, 1.804, 23.56], [3.333, 7.01, 19.41], [1.973, 0.079, 18.024], [8.335, 8.804, 23.51], [5.947, 5.368, 18.074], [7.152, 10.388, 17.91], [6.516, 2.483, 13.025], [1.617, 9.06, 15.977], [9.8, 9.652, 12.543], [0.845, 5.555, 17.063], [6.538, 4.491, 14.028], [0.463, 6.75, 15.254], [6.765, 8.473, 16.037], [2.064, 3.682, 12.794], [8.39, 4.0, 15.031], [8.218, 10.222, 15.82], [4.166, 2.535, 12.234], [9.798, 8.877, 19.708], [4.903, 9.693, 13.218], [0.411, 2.928, 14.538], [2.025, 4.965, 10.944], [3.725, 0.534, 14.295], [7.658, 3.996, 17.689]]}, "structure_after_r2SCAN": {"cell_angstrom": [10.5, 10.5, 29.0], "elements": "O Si Si Si O O O Si O O O Si Si O Si O Si Si Si O Si O O Si O O O Si Si O O O O O Si O O Si O O Si O O O O Si O O Si O O O O Si O Si O O O Si Si O O Si O O O O O O O O Hf O O Hf O O O O Hf O O Hf Hf O Hf O O O Hf O Hf O O O O O Hf O Hf O O O Hf O O Hf O O Hf Hf O O Hf O O O O Hf Hf O O O O Hf O Hf O O Hf O O O Hf O O O Hf O Hf O O Hf O O O Ca Sm Sm O O O O Sm Ca O Sm Ca Ca O O", "tags": "111000111110010001101110010110011100010110000011001010110000011100100001212122111212211222111112212121112212111121222211221111222212112222221121111111111111111111", "positions_angstrom": [[6.327, 5.986, 15.754], [6.227, 7.467, 15.073], [6.767, 6.919, 9.343], [1.159, 3.825, 6.228], [6.919, 7.622, 6.244], [6.469, 1.469, 6.466], [10.016, 4.432, 10.258], [8.341, 4.497, 10.522], [7.136, 10.507, 13.822], [7.609, 0.61, 11.417], [1.54, 7.092, 10.95], [8.874, 3.632, 6.554], [10.361, 4.846, 8.729], [2.223, 4.697, 15.095], [3.841, 4.795, 6.032], [1.033, 4.197, 7.815], [7.846, 0.888, 7.143], [8.281, 1.306, 10.14], [3.352, 9.943, 10.488], [4.77, 3.497, 5.633], [7.652, 6.969, 12.061], [9.872, 0.863, 10.297], [3.039, 6.256, 12.859], [8.081, 8.376, 7.128], [1.217, 0.791, 8.465], [7.978, 5.247, 11.948], [1.856, 8.238, 7.646], [1.01, 8.398, 14.745], [0.533, 10.461, 9.606], [8.982, 2.022, 6.847], [10.392, 9.069, 9.098], [3.618, 8.576, 11.422], [6.447, 7.258, 10.916], [8.872, 7.896, 11.828], [2.26, 1.358, 7.362], [3.602, 4.779, 7.631], [3.718, 9.927, 8.856], [7.718, 1.272, 12.983], [2.317, 4.683, 5.44], [8.012, 2.925, 10.278], [3.03, 4.816, 13.737], [7.567, 8.204, 8.687], [1.594, 2.268, 6.214], [10.159, 4.002, 5.602], [4.715, 6.122, 5.711], [6.066, 3.047, 6.516], [6.977, 6.988, 13.546], [4.284, 0.509, 11.19], [0.318, 7.854, 8.121], [0.245, 6.421, 8.895], [1.707, 10.195, 10.697], [8.157, 9.908, 6.587], [4.577, 4.332, 13.697], [4.162, 3.597, 8.574], [9.273, 1.38, 13.412], [2.419, 7.597, 12.142], [7.372, 3.883, 5.992], [3.384, 2.216, 8.175], [7.768, 0.681, 8.728], [3.17, 9.232, 7.479], [5.41, 7.195, 6.72], [3.953, 3.882, 10.122], [7.602, 5.529, 9.514], [8.751, 3.413, 16.25], [5.585, 6.609, 8.236], [2.811, 0.039, 6.586], [1.689, 8.6, 13.207], [9.612, 7.793, 7.001], [8.996, 4.578, 7.876], [4.389, 8.449, 6.788], [5.712, 3.369, 8.088], [4.868, 8.118, 14.525], [4.831, 0.271, 22.933], [10.331, 7.582, 17.558], [6.303, 0.272, 21.548], [3.78, 0.298, 19.296], [3.538, 9.028, 23.305], [8.823, 7.27, 21.354], [5.182, 7.258, 17.703], [7.713, 9.018, 19.706], [1.22, 2.022, 17.835], [8.826, 3.771, 21.355], [10.266, 10.676, 17.474], [4.831, 3.771, 22.936], [7.415, 5.524, 21.84], [2.457, 7.422, 17.722], [3.232, 0.353, 15.822], [6.298, 7.272, 21.546], [0.732, 2.021, 23.356], [0.731, 9.022, 23.358], [6.281, 1.927, 17.906], [10.226, 5.416, 19.037], [9.069, 3.868, 19.328], [7.632, 2.073, 19.517], [2.519, 5.533, 19.717], [3.578, 0.272, 21.347], [5.979, 9.02, 23.361], [2.424, 9.031, 19.714], [10.083, 3.771, 22.936], [5.41, 3.715, 17.598], [2.164, 5.526, 21.834], [2.347, 3.692, 17.768], [10.301, 3.19, 16.706], [4.882, 0.55, 17.168], [2.168, 2.023, 21.833], [1.047, 7.274, 21.543], [7.702, 7.177, 17.954], [7.418, 2.021, 21.841], [2.384, 1.996, 19.684], [10.173, 2.115, 19.222], [6.494, 8.806, 18.05], [9.218, 7.24, 19.224], [6.303, 3.772, 21.549], [7.647, 5.389, 19.724], [2.167, 9.024, 21.832], [1.052, 0.273, 21.542], [0.729, 5.523, 23.359], [5.976, 5.523, 23.362], [1.87, 1.714, 15.778], [3.727, 3.821, 19.219], [10.081, 7.272, 22.936], [8.829, 0.265, 21.355], [4.959, 5.478, 19.404], [10.142, 9.26, 14.559], [4.932, 1.964, 19.423], [9.052, 0.272, 19.209], [3.576, 3.774, 21.352], [10.086, 0.269, 22.935], [8.789, 5.524, 23.309], [8.792, 2.024, 23.31], [1.144, 9.014, 18.038], [3.536, 5.528, 23.305], [4.962, 9.159, 19.326], [7.753, 2.124, 16.174], [7.416, 9.022, 21.839], [3.571, 7.281, 21.35], [1.05, 3.774, 21.543], [3.539, 2.024, 23.304], [4.828, 7.273, 22.934], [5.979, 2.021, 23.362], [3.737, 7.221, 19.225], [2.386, 0.266, 17.823], [8.789, 9.021, 23.312], [6.362, 5.567, 17.954], [7.537, 10.602, 17.768], [6.701, 2.517, 12.962], [1.963, 9.26, 15.77], [10.03, 9.647, 12.417], [1.202, 5.71, 16.996], [6.792, 4.552, 14.006], [0.83, 6.889, 15.096], [7.018, 8.632, 15.901], [2.256, 3.738, 12.711], [8.859, 4.129, 14.824], [8.577, 10.392, 15.684], [4.293, 2.499, 12.31], [10.241, 9.107, 19.556], [5.195, 9.69, 13.013], [0.665, 3.078, 14.407], [2.118, 4.989, 10.879], [4.032, 0.69, 14.047], [8.081, 4.249, 17.488]]}, "notes_on_the_results": {"known_limit": "Where our DFT code holds a lanthanide's 4f shell in the core, it uses pslibrary's PAW files with an added f projector. That projector was set by agreement with VASP, so a repeat in VASP isn't wholly independent. "}, "run_times": ["melt and quench of 2 cells with the learned potential PET-MAD, 64 runs (162 atoms): 2,143 to 5,808 s each on 4 vCPUs (AMD EPYC, Intel Xeon).", "r²SCAN relaxation in our DFT code, 128 runs (162 atoms): 126 to 911 s each on 16 vCPUs (AMD EPYC, Intel Xeon).", "HSE06 single point in our DFT code, 4 runs (162 atoms): 661 to 1,191 s each on 16 vCPUs (AMD EPYC, Intel Xeon)."]}